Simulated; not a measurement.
{"formula": "Nb2CoRh", "space_group": "P4/mmm", "property": "orbital make-up of the electronic states", "method": {"name": "r²SCAN, with Löwdin's projections of the states", "program": "our DFT code", "known_error": "In our tests on 61 crystals, our DFT code and VASP agreed within 0.05 eV on a centre and 1 point on a share nine times in ten, but another choice of orbitals often changes a share by 10 to 60% of itself, and typically moves a centre by 0.1 eV, or by 0.3 for an early metal's d and 0.7 for a metal's p."}, "notes": ["Our DFT code projects the states on free atoms' orbitals, made orthogonal by Löwdin's method, and our own script averages over energy, so counts and shares are approximate.", "A shell's centre is the mean energy of the middle 80% of its filled states, over all its element's atoms, and its marks are the means around their 10% and 90% points. Its count includes its share of the bonds, so a formally empty shell has one too.", "Energies are from the Fermi level, and states are counted down to −12 eV, or −17 for Nb 4d. A shell may have gaps between its marks, so its centre is a mean and needn't be a level. Weight in a distant band can pull a mark far out, and the centre too.", "Densities of states are of both spins, and are converged to about 5%, except beside narrow peaks and in dips. Those at the Fermi level are averaged over about 0.1 eV, so beside a steep edge they take in its tail.", "The rest of the states lies in shells that aren't named, such as most elements' outer s, or in no orbital, as between the atoms. Most metals' empty p shells aren't projected on, so their neighbours' counts and shares take in part of that weight.", "The remaining notes are on the crystal's structure and ground state.", "r²SCAN puts the magnetic metals Cr, Fe and Co too low in energy beside many of their compounds, so one that has been made can seem unstable, most of all where that element is among its competing phases.", "r²SCAN can give a metal moments that are too large, or that the real one lacks, and can choose the wrong order."], "values": {"filled_shells": {"Nb 4d": {"electrons_per_atom": 4.3, "centre_eV": -2.46, "lower_mark_eV": -4.7, "upper_mark_eV": -0.4}, "Co 3d": {"electrons_per_atom": 7.7, "centre_eV": -2.51, "lower_mark_eV": -4.0, "upper_mark_eV": -1.1}, "Rh 4d": {"electrons_per_atom": 8.2, "centre_eV": -2.97, "lower_mark_eV": -4.6, "upper_mark_eV": -1.1}}, "states_at_the_fermi_level_per_eV_per_atom": 0.81, "mean_states_per_eV_per_atom_in_ranges_from_the_fermi_level": {"−1.5 to 0 eV": 1.0, "−0.3 to 0 eV": 0.86, "0 to 0.3 eV": 0.74, "0 to 1.5 eV": 0.78}, "shares_at_the_fermi_level_percent": {"Nb 4d": 61, "Co 3d": 14, "Rh 4d": 13, "the rest": 11}, "states_at_the_fermi_level_per_eV_per_atom_of_its_element": {"Nb 4d": 0.99, "Co 3d": 0.45, "Rh 4d": 0.42}}, "structure": {"cell": {"a": 2.868, "c": 7.316}, "sites": [["Nb", "2g", 0, 0, 0.2381], ["Co", "1c", 0.5, 0.5, 0], ["Rh", "1d", 0.5, 0.5, 0.5]], "relaxed_in": "r²SCAN", "starting_structure": "a calculated one from the Alexandria database"}, "ground_state": {"method": "r²SCAN", "program": "our DFT code", "energy_above_hull_meV_per_atom": 53, "magnetic_order": "antiferromagnetic"}, "notes_on_the_results": {"notes": ["Within 1.5 eV of the Fermi level the density of states, per eV and atom and averaged over about 0.1 eV, is highest (1.37) at the lower end of that range. Within 1.5 eV of the Fermi level it is lowest (0.66) at +0.70 eV."]}, "run_times": {"this_property": ["Our DFT code, r²SCAN single point with density of states (8 atoms, 405 k-points, 2,304-point k-mesh for the density of states, spin-polarised): 19 s on 16 vCPUs (Intel Xeon)."]}}